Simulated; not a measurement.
{"formula": "NaMgHgF5", "space_group": "C2/c", "property": "effective masses", "method": {"name": "r²SCAN without spin–orbit coupling or phonons, as the bare bands' conductivity masses, averaged over each edge's carriers at 300 K", "program": "The DFT code and BoltzTraP2 26.3.1", "known_error": "We have no test on bands as narrow as its holes', whose masses depend strongly on the functional, and whose real carriers often hop as small polarons, while in our tests the electrons' masses of 12 semiconductors were 8% off HSE06's."}, "notes": ["A carrier's mass is the harmonic mean over directions.", "The distance to the next band is the least at one k-point, among the states within 0.1 eV of the edge.", "Spin–orbit coupling on its heavy atoms can change the masses markedly.", "Coordinates of k are in the reciprocal axes of the conventional cell.", "The remaining notes are on the crystal's structure and ground state.", "The gap of a halide in r²SCAN is typically 25 to 35% too narrow, by our tests.", "With spin–orbit coupling a gap in r²SCAN is usually too narrow, so it needn't be nearer the real one than the gap without."], "caution": "The crystal's structure or ground state is in some doubt; see the notes after the results.", "structure": {"cell": {"a": 8.102, "b": 9.436, "c": 7.766, "beta": 128.67}, "sites": [["Na", "4e", 0, 0.3432, 0.25], ["Mg", "4a", 0, 0, 0], ["Hg", "4e", 0, 0.7116, 0.25], ["F", "4e", 0, 0.9584, 0.25], ["F", "8f", 0.0503, 0.208, 0.511], ["F", "8f", 0.1936, 0.4708, 0.7915]], "relaxed_in": "r²SCAN", "starting_structure": "a calculated one from the Alexandria database"}, "values": {"electron_mass_mₑ": 0.81, "electron_masses_by_direction_mₑ": {"along b": 0.72, "along [10−1]": 0.8, "at 3° from [101]": 0.94}, "electron_density_of_states_mass_mₑ": 0.8, "effective_density_of_conduction_states_at_300_K_per_cm3": 1.8e+19, "conduction_bottom_at": "Γ", "distance_to_the_next_conduction_band_eV": 2.08, "hole_mass_mₑ": 12, "hole_masses_by_direction_mₑ": {"at 13° from c": 6.2, "along b": 20, "at 13° from the normal to the bc plane": 28}, "hole_density_of_states_mass_mₑ": 14, "effective_density_of_valence_states_at_300_K_per_cm3": 1.4e+21, "valence_top_at": "zone-boundary point k = (0.5, 0.5, 0)", "distance_to_the_next_valence_band_eV": 0.0}, "ground_state": {"method": "r²SCAN", "program": "dft", "energy_above_hull_meV_per_atom": 88, "magnetic_order": "none"}, "notes_on_the_results": {"notes": ["The remaining notes are on the crystal's structure and ground state.", "The crystal's relaxation moved far from the starting structure."]}, "run_times": {"this_property": ["r²SCAN single point with band energies, 5 runs (16 atoms, 45 k-points): from 10 s (bands at 74 k-points) to 45 s (bands at 320 k-points) on 16 vCPUs (Intel Xeon), summing to 2.2 min.", "BoltzTraP2, band interpolation and Boltzmann transport (16 atoms, 5 bands, 508 irreducible k-points): 4 s on 4 vCPUs (AMD EPYC).", "Together these used 35 vCPU-minutes."]}}